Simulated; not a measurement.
{"compound": "Fe3(CO)9S2", "formula": "C9Fe3O9S2", "g_per_mol": 483.7, "ligands_with_charges_guessed_from_their_bond_lengths": {"CO": "[C-]#[O+], bound by 1 C", "S": "[S-2], bound by 1 S to 3 metal atoms"}, "crystal": "The start is a measured structure (at 100 K, Farrugia et al., 2012, doi:10.1021/om2011744; COD 4077982). As it's used here, it's in P-1 and is made of molecules, with 2 C9Fe3O9S2 in a primitive cell.", "method": "Plane-wave PAW DFT in VASP 6.6.1, at 520 eV, without spin–orbit coupling. rev-vdW-DF2 relaxed the crystal, with its cell and in its starting symmetry unless a mode at Γ proved clearly unstable, and the free molecule. r²SCAN-D4, r²SCAN+rVV10 and, in all but the dearest crystals, PBE0-D4 are single points on those structures. The compound is taken to stay this crystal and to evaporate whole: melting, other crystal forms, the loss of a ligand and decomposition weren't calculated, so a value doesn't show that it can be sublimed. Each molecule is in a cube that keeps it over 9 Å from its images, with a dipole correction. The crystal's k-mesh is 3×2×2 for its energies, in a primitive cell of 6.6×9.0×12.9 Å. PBE0's exact exchange is cut off at 7 Å in both phases. No larger or smaller molecule was tried in the vapour. Every method shares rev-vdW-DF2's harmonic vibrations. The crystal has no thermal expansion or disorder, which overstates the entropy of sublimation and the pressure. The gas is ideal, with one conformer and any mirror image. Above its melting point the real pressure is the liquid's, which is lower. The vibrations come from finite differences, of 0.007 Å in the gas and 0.007 Å in the crystal, in a cell of 138 atoms at one k-point, with Phonopy and no dipole–dipole correction. Imaginary modes count as real, and none as under 8 cm⁻¹.", "known_errors": ["In a check against measurements, rev-vdW-DF2 met our marks for enthalpies and temperatures, but missed our mark for changes between like compounds. They're mostly halides, carbonyls, cyclopentadienyls and β-diketonates, with no amide or alkoxide. Some vibrations, single points and gases' shapes were redone after its first scores.", "On 69 measured crystals the enthalpy's mean error was 13% in rev-vdW-DF2, 13% in r²SCAN-D4, 19% in r²SCAN+rVV10 and 11% in PBE0-D4, with biases of +8%, +3%, +17% and +3%. Part of that is the measurements', as two of one compound differ by 13% on average, in the 39 that have several. In rev-vdW-DF2 the change between 92 like pairs was off by 14 kJ/mol (81% of its mean size), with the right sign in 40 of the 53 changes of 10 kJ/mol or more.", "On 29, the kelvins at which a measured pressure is reached were off by 8%, 12%, 8% and 12%, in that order of methods, and the pressures by a mean 1.0, 1.6, 1.0 and 1.7 powers of ten. For the 16 metal-organics, hypothetical packings included, log10 of the calculated pressure over the measured one averaged +1.2, +1.9, +0.1 and +2.4, and 9 M(acac)3's entropies of sublimation were 12 to 20% too high, which r²SCAN+rVV10's high enthalpies offset.", "Hypothetical packings were off by 24% in 25 enthalpies and 15% in 6 temperatures, in rev-vdW-DF2. The worst temperature, ZrBr4's, was off by -44%.", "A second DFT program, our DFT code, repeated 44 early crystals' static energies on the same structures. It differed by a mean 1.5% in r²SCAN+rVV10, but was always lower in rev-vdW-DF2: by 4 to 7% for compounds with carbon, and by up to 18% for halides.", "In small crystals, 680 eV (six tested) or finer grids (five) moved the static energies by 0.6% at most. Another 3 Å on the least vacuum and the mesh's least repeat (eleven) moved them by up to 0.3%, or 2% in SbI3. A larger cell for the vibrations moved six crystals' entropies by up to 1.6%, and their lowest optical modes by up to 7%, but in 39 whose first cell had forces of over 0.04 eV/Å it moved the entropy by up to 6%, and in 17 of those a low mode by 10 to 58%. ", "For a random 30 early molecules of over 35 atoms, a longer search of the gas's shapes, from another seed, gained at most 0.6 kJ/mol (0.3% of the static energy). "], "spin": {"net_unpaired_electrons": "0", "about": "The lowest that was found in r²SCAN, for the molecule in its starting shape. It's held in both phases, with the crystal's molecules parallel. The others may differ in a metal's own spin, and so needn't be a ladder of couplings.", "others_in_kJ_per_mol_above_it": {"2": 155, "4": 330, "6": 510, "8": 722, "10": 959, "12": 1262, "14": 1583}}, "sublimation": [{"change": "Fe3(CO)9S2, crystal → Fe3(CO)9S2, gas", "static_energy_kJ_per_mol": {"rev-vdW-DF2": 109.7, "r²SCAN-D4": 109.2, "r²SCAN+rVV10": 125.3, "PBE0-D4": 107.4, "range": "17.9 kJ/mol, 16% of their mean size"}, "enthalpy_at_298_K_kJ_per_mol": {"rev-vdW-DF2": 105.0, "r²SCAN-D4": 104.5, "r²SCAN+rVV10": 120.6, "PBE0-D4": 102.7, "range": "17.9 kJ/mol, 17% of their mean size"}, "entropy_at_298_K_and_1_bar_J_per_mol_K": 261, "zero_point_change_kJ_per_mol": -4.0}], "vapour_pressure_over_the_crystal": {"°C": [0, 25, 50, 100], "log10_Pa": {"r²SCAN-D4": [-1.3, 1.8, 4.0], "r²SCAN+rVV10": [-4.4, -2.5, -0.9], "PBE0-D4": [-1.0, 0.7, 2.0, 4.2]}, "K_at_which_it_is_133_Pa_(1_Torr)": {"rev-vdW-DF2": 332, "r²SCAN-D4": 330, "r²SCAN+rVV10": 382, "PBE0-D4": 325, "range": "57 K, 17% of their mean size"}}, "parts_of_the_first_static_energy_kJ_per_mol": {"parting_the_rigid_molecules_in_rev-vdW-DF2": 113.2, "their_relaxing_in_the_gas_in_rev-vdW-DF2": -3.5, "the_D4_term_of_r²SCAN-D4": 72.7, "the_D4_term_of_PBE0-D4": 128.5}, "in_rev-vdW-DF2": {"mean_bonds_Å": {"measured": {"Fe–C": 1.815, "Fe–S": 2.248, "Fe to Fe (bridged, and perhaps no bond)": 2.603}, "relaxed_crystal": {"Fe–C": 1.776, "Fe–S": 2.239, "Fe to Fe (bridged, and perhaps no bond)": 2.593}, "gas": {"Fe–C": 1.777, "Fe–S": 2.24, "Fe to Fe (bridged, and perhaps no bond)": 2.578}}, "crystal": {"density_g_per_cm3": 2.251, "short_contacts_between_molecules_Å": {"O···C": 3.16, "S···O": 3.35, "O···O": 2.99, "Fe···O": 3.85}, "lowest_optical_modes_at_Γ_cm-1": "28 38 44 45 49 50 54 54 61 62 67 67", "space_group": "P-1", "hall_symbol": "-P 1", "cell_Å_and_degrees": [6.607, 9.033, 12.93, 93.605, 94.724, 111.163], "fractional_sites": "Fe 0.8724 0.0886 0.7559; Fe 0.5746 0.7360 0.8407; Fe 0.7139 0.8012 0.6614; S 0.9192 0.8756 0.8156; S 0.5231 0.9225 0.7472; O 0.7579 0.3120 0.6271; O 0.9212 0.2540 0.9626; O 0.3383 0.2393 0.7284; O 0.1026 0.5461 0.8140; O 0.6699 0.4609 0.9093; O 0.6062 0.8882 0.0499; O 0.7153 0.9687 0.4746; O 0.0424 0.6797 0.5931; O 0.3516 0.5005 0.5889; C 0.8016 0.2237 0.6772; C 0.8982 0.1913 0.8789; C 0.1542 0.1769 0.7364; C 0.2885 0.6206 0.8240; C 0.6367 0.5693 0.8797; C 0.5891 0.8265 0.9664; C 0.7153 0.9053 0.5501; C 0.9122 0.7267 0.6205; C 0.4924 0.6194 0.6207"}, "gas": {"Fe3(CO)9S2": {"search": "The learned potential OrbMol-v2 relaxed 40 shaken starts, with any groups turned, and no other isomer tried. DFT relaxed the shape that it has in the crystal's start, and the potential's lowest. The first ended lower, by 0.5 kJ/mol.", "ligand_atoms_at_bonding_distance": "Fe has 3 C and 2 S (×3)", "dipole_D": 0.45, "symmetry_within_0.3_Å": {"symmetry_number": 1}, "lowest_modes_cm-1": "6 35 42 51 65 67 71 78 79 81 84 89", "structure_Å": "Fe 1.069 0.783 1.244; Fe -0.112 -0.163 -1.804; Fe -0.984 -0.630 0.575; S -0.471 1.392 -0.246; S 1.134 -0.983 -0.132; O 2.641 -0.649 3.283; O 3.282 2.354 0.174; O -0.001 2.725 3.185; O 0.151 -2.666 -3.337; O -2.500 0.705 -3.299; O 1.930 1.324 -3.261; O -0.572 -1.935 3.167; O -3.567 0.531 1.338; O -2.210 -2.931 -0.762; C 2.013 -0.088 2.490; C 2.409 1.730 0.610; C 0.430 1.963 2.428; C 0.032 -1.689 -2.730; C -1.558 0.361 -2.721; C 1.116 0.724 -2.695; C -0.712 -1.393 2.151; C -2.546 0.074 1.035; C -1.706 -2.002 -0.279"}}}, "doubts": ["Some of these results are doubtful; see the notes after them."], "notes_on_the_results": {"doubts": ["Free Fe3(CO)9S2 has 1 mode under 15 cm⁻¹ in size. Unless it's only a group's turning, such a mode swings too far in the harmonic model, and each may overstate the pressure two to four times."]}, "run_times": ["r²SCAN single point on a molecule, to choose its spin, in VASP, 8 runs (23 atoms): 88 to 550 s each on 16 vCPUs (AMD EPYC, Intel Xeon).", "rev-vdW-DF2 relaxation of a crystal and its cell in VASP (46 atoms): 2,385 s on 16 vCPUs (AMD EPYC).", "rev-vdW-DF2 force constants of a crystal by finite differences in VASP, 4 runs (138 atoms): 5,921 to 6,593 s each on 16 vCPUs (AMD EPYC).", "phonons and free energies from the force constants, in Phonopy (46 atoms): 4 s on 4 vCPUs (AMD EPYC).", "single points on a crystal, up to r²SCAN+rVV10, in VASP (46 atoms): 641 s on 16 vCPUs (Intel Xeon).", "single points on a crystal, up to PBE0, in VASP (46 atoms): 14,502 s on 32 vCPUs (Intel Xeon).", "rev-vdW-DF2 single point on a molecule in its crystal's shape, in VASP (23 atoms): 208 s on 16 vCPUs (AMD EPYC).", "a search of a molecule's shapes, with the learned potential OrbMol-v2 (23 atoms): 74 s on 8 vCPUs (AMD EPYC).", "rev-vdW-DF2 relaxation of a molecule in VASP, 2 runs (23 atoms): 2,072 to 2,217 s each on 16 vCPUs (AMD EPYC).", "rev-vdW-DF2 force constants of a molecule by finite differences in VASP, 3 runs (23 atoms): 2,130 to 3,916 s each on 16 vCPUs (AMD EPYC).", "single points on a molecule, up to r²SCAN+rVV10, in VASP (23 atoms): 737 s on 16 vCPUs (AMD EPYC).", "single points on a molecule, up to PBE0, in VASP (23 atoms): 693 s on 16 vCPUs (AMD EPYC)."]}